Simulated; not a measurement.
{"formula": "BiSb2", "space_group": "C2/m", "property": "electric field gradients and quadrupole couplings", "method": {"name": "r²SCAN+rVV10", "program": "dft", "known_error": "These runs use's own PAW data, which differ from the ground state's."}, "notes": ["Spin–orbit coupling is left out, which can move the gradients at and beside Bi and Sb. In our tests it moved some heavy elements' by next to nothing, and Bi's in Bi₂Se₃ by over half."], "caution": "Some of these results are doubtful; see the notes after them.", "structure": {"cell": {"a": 12.251, "b": 4.275, "c": 8.936, "beta": 118.4}, "sites": [["Bi", "4i", 0.2363, 0, 0.3721], ["Sb", "4i", 0.0326, 0, 0.7343], ["Sb", "4i", 0.3918, 0, 0.019]], "relaxed_in": "r²SCAN+rVV10", "starting_structure": "a calculated one from the Open Quantum Materials Database"}, "values": {"sites": {"Bi": {"Vzz_1e21_V_per_m2": 10.0, "asymmetry": 0.66, "Vzz_axis": "at 22° to its shortest bond (to Sb)", "isotope": "209Bi", "quadrupole_coupling_size_MHz": 102, "highest_NQR_line_MHz": 16.4}, "Sb1": {"Vzz_1e21_V_per_m2": -16.2, "asymmetry": 0.11, "isotope": "121Sb", "quadrupole_coupling_size_MHz": 213, "highest_NQR_line_MHz": 63.6}, "Sb2": {"Vzz_1e21_V_per_m2": -13.4, "asymmetry": 0.03, "isotope": "121Sb", "quadrupole_coupling_size_MHz": 175, "highest_NQR_line_MHz": 52.6}}}, "ground_state": {"method": "r²SCAN+rVV10", "program": "dft", "energy_above_hull_meV_per_atom": null, "magnetic_order": "none"}, "notes_on_the_results": {"notes": ["The gradients are for atoms at rest. Vzz is the tensor's principal value of largest size. A coupling is the size of eQVzz/h, for the isotope's tabulated quadrupole moment Q (Stone, IAEA, INDC(NDS)-0833, 2021, and for Bi arXiv:2503.19488). A site's number counts its element's sites in the structure's order.", "By Löwdin's projections in the DFT code, Bi's p orbital along the axis of Vzz holds 0.99 electrons, and the two across it 1.03 each on average. These counts move charge from anions to cations, so they compare only between sites with like neighbours, and to about 0.03 electron. In our tests an imbalance of under 0.2 electron followed the gradient poorly.", "At Sb1 and Sb2, a coarser mesh of k-points may change the gradient by up to a quarter, or by 0.04 × 10²¹ V/m² where it is small.", "The remaining notes are on the crystal's structure and ground state.", "The ground state's bands, in r²SCAN+rVV10, touch or overlap only slightly, and that functional can close a real gap."]}, "run_times": {"this_property": ["r²SCAN+rVV10 single point with electric field gradients (6 atoms, 2,112 k-points): 80 s on 16 vCPUs (Intel Xeon).", "r²SCAN+rVV10 single point with electric field gradients on a coarser k-mesh as a check (6 atoms, 945 k-points): 88 s on 4 vCPUs (Intel Xeon).", "r²SCAN+rVV10 single point (6 atoms, 200 k-points): 38 s on 4 vCPUs (Intel Xeon).", "Together these used 30 vCPU-minutes."]}}